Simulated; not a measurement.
{"formula": "Mn23C6", "space_group": "Fm-3m", "property": "phonon-limited electrical resistivity", "method": {"name": "An attempt at harmonic phonons and their coupling to each spin's electrons by linear response in PBEsol, without spin–orbit coupling", "program": "dft", "known_error": "It leaves out magnons and disorder of the spins, and in our tests it gave 0.24 to 0.79 times the measured resistivities of seven magnets that are ordered at 300 K, and Fe's current a polarisation of 21%, against 77% measured in a film (arXiv:2412.20531)."}, "notes": ["It's in PBEsol since we don't run r²SCAN's linear response on magnets.", "The remaining notes are on the crystal's structure and ground state.", "A non-collinear magnetic order, of which none was calculated, may be lower.", "r²SCAN can give a metal moments that are too large, or that the real one lacks, and can choose the wrong order.", "r²SCAN's large moments on Mn made several metals' volumes over 5% too large in our tests."], "caution": "Some of these results are doubtful; see the notes after them.", "values": {"resistivity_300K_microohm_cm": null}, "structure": {"cell": {"a": 10.651}, "sites": [["Mn", "4a", 0, 0, 0], ["Mn", "8c", 0.25, 0.25, 0.25], ["Mn", "32f", 0.384, 0.384, 0.384], ["Mn", "48h", 0, 0.1687, 0.1687], ["C", "24e", 0.2832, 0, 0]], "relaxed_in": "r²SCAN", "starting_structure": "a measured one from the Crystallography Open Database"}, "ground_state": {"method": "r²SCAN", "program": "dft", "energy_above_hull_meV_per_atom": 94, "magnetic_order": "ferrimagnetic", "kind_of_order_is_decided_in_this_method": false}, "notes_on_the_results": {"notes": ["No value is given. PBEsol loses or turns 123% of its moments, so the response would be of another state than the ground state's. Either state may be the real one.", "In PBEsol it has an imaginary harmonic phonon, of 33.1i meV at q = (0.5, 0.5, 0.5) in the reciprocal axes of the cell that is given. In this magnetic order the crystal may distort, or be held by its atoms' own motion, or the functional may be wrong. In that phonon, Mn has 95% of the atoms' mean square displacement. Of the mean square motion between Mn and its nearest neighbours (Mn and C), 27% is along the bonds and the rest across them. The run stops at the first phonon past about 2.5i meV, so any that it hadn't reached may be more strongly imaginary.", "The run wasn't on the structure given, but on the one to which it relaxes again in PBEsol.", "The remaining notes are on the crystal's structure and ground state.", "The magnetic order is undecided, since the lowest states are too close to rank with confidence.", "In its magnetic order, a distortion strains the crystal by up to 0.4% and shifts atoms by up to 0.10 Å, which is averaged out in the structure that is given."]}, "run_times": {"this_property": ["PBEsol single point, 2 runs (29 atoms, spin-polarised): 29 s (3×3×3 k-mesh) and 40 s (7×7×7 k-mesh) on 4 vCPUs (Intel Xeon).", "PBEsol relaxation, with its SCF unconverged (29 atoms, 5×5×5 k-mesh, spin-polarised, 1 step): 16 min on 4 vCPUs (Intel Xeon 6975P-C).", "PBEsol relaxation, with its SCF unconverged (29 atoms, 5×5×5 k-mesh, spin-polarised, 1 step): 7.1 min on 16 vCPUs (AMD EPYC).", "PBEsol relaxation (29 atoms, 5×5×5 k-mesh, spin-polarised, 9 steps): 5.2 min on one H100 GPU.", "PBEsol DFPT electron–phonon coupling with its ground state and Boltzmann resistivity, stopped early after an imaginary phonon (29 atoms, 4×4×4 k-mesh, 2×2×2 q-mesh, spin-polarised): 15 min on 60 vCPUs (AMD EPYC).", "Together these used 18 vCPU-hours and 5.2 min of an H100."]}}